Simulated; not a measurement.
{"series": "Zn adatoms on faces of Ni", "what_changes": "the face", "about": "These values are gathered from the members' own records, and the series may have further members that aren't given here. A pair of members is compared in the methods that have both. The methods disagree on it if two put it in opposite orders, each by more than any stated margin, and it's otherwise too close to tell if one is within that margin. Signs are counted likewise. A percentage is null where the mean size is within the margin. Agreement between methods doesn't show that they're right.", "quantities": [{"quantity": "barrier for hopping, in the easiest direction, in eV", "methods_and_checks": ["Plane-wave PAW in the DFT code. Sites and paths were searched on a learned potential that was corrected to each member's first method, and were converged in every semilocal one, while any hybrid's values are single points. A barrier for hopping is the highest saddle on the lowest route that was found from the adatom's lowest site to a copy of it, less that site's energy. On flat faces, mostly of metals, r²SCAN+rVV10's barriers have a median error of 26% against 87 measurements, which misses our mark of 20%."], "members": [{"member": "Ni(100)", "RPBE": 0.381, "r²SCAN+rVV10": 0.509}, {"member": "Ni(111)", "RPBE": 0.055, "r²SCAN+rVV10": 0.072}], "agreement": {"margin": 0.02, "r²SCAN+rVV10 against RPBE": {"on_each_member's_sign": {"agree": 2, "disagree": 0}, "on_each_pair's_order": {"agree": 1, "disagree": 0}, "mean_difference": 0.0725, "mean_absolute_difference_as_percent_of_the_mean_size": 33.3, "mean_absolute_difference_in_changes_between_members_as_percent_of_their_mean_size": 34.0}}}, {"quantity": "adsorption energy, in eV", "methods_and_checks": ["Plane-wave PAW in the DFT code. Sites and paths were searched on a learned potential that was corrected to each member's first method, and were converged in every semilocal one, while any hybrid's values are single points. An adsorption energy is from the clean slab and the free atom, and is negative where the atom binds. Against 26 measured adsorption energies of metal atoms, nearly all on metals, r²SCAN+rVV10's median error is 26% (0.53 eV; always guessing the measured median gives 15%), and it binds too strongly in 21. That misses our mark of 10%."], "members": [{"member": "Ni(100)", "RPBE": -1.328, "r²SCAN+rVV10": -2.225}, {"member": "Ni(111)", "RPBE": -1.098, "r²SCAN+rVV10": -1.862}], "agreement": {"margin": 0.02, "r²SCAN+rVV10 against RPBE": {"on_each_member's_sign": {"agree": 2, "disagree": 0}, "on_each_pair's_order": {"agree": 1, "disagree": 0}, "mean_difference": -0.831, "mean_absolute_difference_as_percent_of_the_mean_size": 68.5, "mean_absolute_difference_in_changes_between_members_as_percent_of_their_mean_size": 57.8}}}]}